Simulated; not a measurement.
{"material": "amorphous Al₀.₉Si₀.₁O₁.₅₅ on monolayer MoS₂", "family": "amorphous insulators on monolayer channels", "design": {"channel": "MoS2", "host": "Al", "guest": "Si", "share": 0.1, "nitrogen": 0}, "what": "one periodic stack of amorphous Al₀.₉Si₀.₁O₁.₅₅ and monolayer MoS₂, with two interfaces", "formula": "Al48Mo12H8O86S24Si5", "method": "A stack is periodic, with one perfect trigonal prismatic sheet of 12 formula units between the two faces of a film of the insulator. The film was melted and quenched alone by the learned potential PET-MAD, with every mass set to 25 u, and four hydrogens on each face, which extra anions balance (two H₂O in an oxide). Restraints kept it within 21 Å, the anions apart, and each hydrogen on an anion near its face. That potential, with D3's dispersion, laid the sheet on the film and set the stack's height. Then r²SCAN+rVV10 relaxed its atoms for up to about eight steps at Γ, and r²SCAN at one other k-point lined up the sheet and the film's middle by the potentials at their atoms. The insulator's edges are medians over 6 cells of the glass alone, which PET-MAD quenched and r²SCAN relaxed. They are from PBE0 with 1/ε∞ of exact exchange, in one snapshot of PET-MAD's zero-point and 300 K vibrations. The sheet is cut from the 2H crystal, as r²SCAN+rVV10 relaxes that. Its edges are the free sheet's in HSE06, each moved as spin–orbit coupling moves r²SCAN's. The code is our DFT code, but for the crystal, the spin–orbit shifts and the glass's ε∞, which are VASP's.", "check_against_measurements": {"summary": "This method failed its check, against 20 barriers for holes by photoemission on MoS₂ and WS₂ of one or more layers. A change of insulator was 1.31 eV off (root mean square), where 0.5 was allowed and predicting no change gives 1.28. The values were 1.0 eV off, and the worst, one each of TiO₂ and ZnO, 2.5 eV. Three changes of channel on silica were 0.95 eV off, against 0.57. Six conduction edges by internal photoemission were from 0.4 eV too low to 1.4 eV too high. These figures are from before hydrogen was tethered to the anions in the melt. The channel's gap, which the barrier for electrons subtracts, is unchecked, as are the density, the permittivity and the bonds.", "properties": {}}, "caveats": ["The barriers rest on the dipoles of the film's faces, which the potential and the assumed amount of hydrogen set, and the standard errors leave that out. The potential feels no long-range field, and nothing keeps a film unpolarised. So a stack's barriers are for the film's middle, between faces whose own can differ by 2 eV. An insulator that is grown on a sheet may meet it quite differently, and its screening of the sheet's gap isn't included.", "A stack has a gap if r²SCAN gives it over 0.3 eV at its one k-point. The others are averaged in, and the mean is unsound if they are the majority.", "By our own rule, a cell is partly crystallised if its cations' strongest Bragg peak is over half a perfect crystal's. Glassy ones have 0.15 to 0.4 of it, and some lie between.", "The hybrid's gaps of these glasses can miss those of real films by about 2 eV either way. Silica's is 9.9 eV against a measured 8.9 (Afanas'ev and Stesmans, 2000).", "The quick quench leaves defects in some films, such as molecules of water, or silicon with under four anions."], "against_photoemission": "This very pair wasn't compared. In the check's Al₂O₃ on monolayer MoS₂, the insulator's conduction edge over the channel's valence edge is 0.31 eV above one group's measured value, and the barrier for holes is 0.61 eV below one group's measured value. In the check's Al₂O₃ on multilayer MoS₂, the barrier for holes is within 0.1 eV of the median of 2 series of measurements (whose values span 0.0 eV). This design may miss by another amount.", "this_stack": {"electron_barrier_ev": 1.839, "hole_barrier_ev": 3.573, "r2scan_gap_at_one_k_point_ev": 2.134}, "mean_of_all_stacks": {"electron_barrier_ev": 2.231, "hole_barrier_ev": 3.182, "percent_with_a_gap": 93.75}, "partly_crystallised": false, "strongest_bragg_peak_of_the_cations": 0.259, "closest_pair_across_without_hydrogen": {"atoms": "S–O", "angstrom": 2.98}, "hydrogens_on_no_anion": 0, "oxygens_with_two_or_more_hydrogens": 1, "silicons_with_under_four_anions": 0, "quench_ps": 14.1, "structure_from_learned_potential": {"lattice_angstrom": [[11.0, 0.0, 0.0], [-5.5, 9.526, 0.0], [0.0, 0.0, 26.489]], "sites_fractional": [["Mo", 0.1511, 0.6697, 0.0639], ["S", 0.8171, 0.3362, 0.0059], ["S", 0.8187, 0.3385, 0.123], ["Mo", 0.3173, 0.0035, 0.0639], ["S", 0.9841, 0.6694, 0.005], ["S", 0.9846, 0.6714, 0.1224], ["Mo", 0.1513, 0.171, 0.0632], ["S", 0.8163, 0.8369, 0.0053], ["S", 0.8178, 0.8367, 0.1225], ["Mo", 0.3187, 0.5034, 0.0639], ["S", 0.9834, 0.17, 0.0054], ["S", 0.9852, 0.1706, 0.1226], ["Mo", 0.4843, 0.8358, 0.0645], ["S", 0.1515, 0.503, 0.0054], ["S", 0.152, 0.504, 0.1227], ["Mo", 0.4845, 0.3371, 0.064], ["S", 0.1515, 0.0041, 0.0046], ["S", 0.1488, 0.0046, 0.1213], ["Mo", 0.6504, 0.6695, 0.064], ["S", 0.319, 0.3375, 0.0049], ["S", 0.3173, 0.3362, 0.1221], ["Mo", 0.817, 0.0036, 0.0644], ["S", 0.4848, 0.6704, 0.0055], ["S", 0.4846, 0.6696, 0.1229], ["Mo", 0.6507, 0.1701, 0.065], ["S", 0.3184, 0.8365, 0.0055], ["S", 0.3172, 0.8364, 0.1227], ["Mo", 0.8174, 0.5038, 0.064], ["S", 0.4853, 0.1705, 0.0057], ["S", 0.4832, 0.1704, 0.1231], ["Mo", 0.9839, 0.8369, 0.0632], ["S", 0.651, 0.5033, 0.0054], ["S", 0.6512, 0.5039, 0.1227], ["Mo", 0.9849, 0.3369, 0.0642], ["S", 0.6495, 0.0041, 0.0067], ["S", 0.6505, 0.0029, 0.1235], ["Al", 0.6092, 0.459, 0.3207], ["O", 0.1602, 0.9214, 0.585], ["Al", 0.2398, 0.1309, 0.7907], ["O", 0.6362, 0.4395, 0.3934], ["O", 0.5958, 0.0459, 0.3226], ["Al", 0.4682, 0.1598, 0.5209], ["O", 0.9501, 0.531, 0.5254], ["O", 0.2344, 0.6952, 0.7802], ["Al", 0.4988, 0.3299, 0.7919], ["Al", 0.1953, 0.8548, 0.3621], ["Al", 0.6956, 0.816, 0.298], ["Al", 0.0042, 0.1178, 0.3146], ["Al", 0.7931, 0.8504, 0.6844], ["O", 0.5111, 0.2684, 0.6621], ["O", 0.2076, 0.1035, 0.4999], ["O", 0.3655, 0.4199, 0.2476], ["O", 0.0114, 0.3031, 0.7862], ["Si", 0.3367, 0.6676, 0.7448], ["Al", 0.3551, 0.268, 0.6797], ["O", 0.334, 0.4789, 0.5191], ["Al", 0.2764, 0.5218, 0.4627], ["O", 0.6045, 0.5132, 0.7733], ["O", 0.0424, 0.3022, 0.6793], ["O", 0.8451, 0.7202, 0.3789], ["O", 0.8394, 0.1515, 0.6015], ["Al", 0.9935, 0.7896, 0.6078], ["O", 0.4808, 0.2794, 0.3032], ["O", 0.5998, 0.4906, 0.5895], ["O", 0.5503, 0.7822, 0.3442], ["O", 0.7961, 0.6061, 0.4736], ["O", 0.6435, 0.7462, 0.8444], ["O", 0.993, 0.0947, 0.3849], ["O", 0.3976, 0.9504, 0.6285], ["O", 0.8934, 0.4112, 0.6089], ["O", 0.9572, 0.8661, 0.6593], ["Al", 0.7999, 0.2699, 0.5689], ["O", 0.229, 0.9484, 0.2162], ["O", 0.2078, 0.3308, 0.4482], ["Si", 0.9351, 0.6622, 0.5055], ["O", 0.8788, 0.1617, 0.2928], ["Al", 0.7131, 0.6077, 0.4206], ["Al", 0.1826, 0.096, 0.5778], ["Al", 0.0949, 0.2725, 0.3954], ["Si", 0.6198, 0.3041, 0.427], ["O", 0.7675, 0.337, 0.4506], ["O", 0.0956, 0.0148, 0.7517], ["Al", 0.5252, 0.9177, 0.3725], ["O", 0.3916, 0.1281, 0.8128], ["O", 0.8043, 0.0068, 0.6898], ["O", 0.9262, 0.9084, 0.4594], ["O", 0.733, 0.9862, 0.9005], ["O", 0.0093, 0.651, 0.631], ["O", 0.7864, 0.5122, 0.3084], ["Al", 0.1217, 0.9705, 0.6909], ["Al", 0.8915, 0.483, 0.6691], ["O", 0.161, 0.3057, 0.334], ["Al", 0.5284, 0.5737, 0.6229], ["O", 0.2269, 0.7083, 0.5614], ["O", 0.1595, 0.1182, 0.2861], ["O", 0.6767, 0.1707, 0.2383], ["Al", 0.185, 0.9739, 0.2755], ["O", 0.7883, 0.274, 0.689], ["O", 0.9956, 0.3592, 0.402], ["Al", 0.2088, 0.43, 0.653], ["O", 0.4871, 0.0591, 0.7208], ["Al", 0.2986, 0.885, 0.5741], ["O", 0.6843, 0.8235, 0.5197], ["O", 0.0643, 0.8178, 0.3073], ["O", 0.5446, 0.1677, 0.3911], ["O", 0.0048, 0.5379, 0.7236], ["O", 0.4446, 0.4132, 0.8415], ["Al", 0.853, 0.8649, 0.5213], ["O", 0.0064, 0.7652, 0.7913], ["Al", 0.9268, 0.6585, 0.3329], ["O", 0.1213, 0.5353, 0.4641], ["O", 0.6738, 0.9232, 0.2553], ["Al", 0.9389, 0.3865, 0.4678], ["Al", 0.5346, 0.5938, 0.8144], ["Al", 0.3104, 0.3136, 0.3015], ["O", 0.4484, 0.4653, 0.3411], ["Si", 0.7176, 0.0777, 0.2755], ["O", 0.8927, 0.7386, 0.5523], ["Al", 0.1192, 0.5425, 0.3955], ["Al", 0.5766, 0.7763, 0.4702], ["Al", 0.8616, 0.1716, 0.6683], ["O", 0.6045, 0.0013, 0.8116], ["O", 0.5065, 0.2737, 0.4719], ["O", 0.6258, 0.2356, 0.5618], ["O", 0.914, 0.2648, 0.5183], ["Al", 0.9695, 0.1657, 0.5591], ["O", 0.1544, 0.2452, 0.5649], ["Al", 0.46, 0.6095, 0.3703], ["O", 0.3803, 0.2057, 0.5677], ["O", 0.5752, 0.6508, 0.4262], ["Al", 0.2574, 0.2906, 0.5075], ["O", 0.6387, 0.6379, 0.2813], ["O", 0.4062, 0.7934, 0.7033], ["Al", 0.6966, 0.9217, 0.835], ["O", 0.3933, 0.712, 0.488], ["O", 0.4594, 0.6713, 0.6008], ["Al", 0.7051, 0.6013, 0.7218], ["O", 0.3529, 0.2658, 0.7455], ["O", 0.8681, 0.9178, 0.3224], ["Al", 0.0567, 0.4075, 0.7357], ["O", 0.2337, 0.5232, 0.7115], ["O", 0.8051, 0.7784, 0.7429], ["O", 0.4402, 0.6345, 0.7737], ["O", 0.6564, 0.6753, 0.6696], ["O", 0.0751, 0.6561, 0.3672], ["Al", 0.9407, 0.9122, 0.3862], ["Al", 0.0091, 0.1801, 0.8271], ["Al", 0.1061, 0.9506, 0.464], ["O", 0.3443, 0.8621, 0.3988], ["O", 0.3946, 0.973, 0.5146], ["Al", 0.0552, 0.5597, 0.5833], ["O", 0.209, 0.1198, 0.6518], ["Al", 0.5242, 0.0891, 0.7886], ["Al", 0.4894, 0.1363, 0.3281], ["O", 0.8834, 0.9917, 0.815], ["O", 0.1221, 0.9393, 0.3984], ["O", 0.2978, 0.5746, 0.3958], ["O", 0.7427, 0.4796, 0.6944], ["O", 0.1673, 0.4876, 0.5979], ["Al", 0.0984, 0.711, 0.755], ["O", 0.5727, 0.9176, 0.4372], ["Si", 0.38, 0.9203, 0.688], ["Al", 0.6377, 0.2765, 0.7072], ["Al", 0.3243, 0.6114, 0.5599], ["O", 0.6233, 0.2778, 0.7736], ["O", 0.1701, 0.1895, 0.8353], ["O", 0.3646, 0.4185, 0.6519], ["O", 0.9422, 0.2085, 0.8849], ["O", 0.9653, 0.0038, 0.5609], ["Al", 0.3982, 0.868, 0.4631], ["O", 0.0849, 0.7889, 0.4853], ["Al", 0.5468, 0.3203, 0.5981], ["Al", 0.94, 0.8793, 0.7856], ["O", 0.3196, 0.9915, 0.3198], ["O", 0.2091, 0.8697, 0.7051], ["H", 0.7442, 0.2696, 0.2373], ["H", 0.5507, 0.5911, 0.2618], ["H", 0.3089, 0.024, 0.1999], ["H", 0.334, 0.3819, 0.2144], ["H", 0.8263, 0.0902, 0.8992], ["H", 0.7493, 0.9261, 0.9226], ["H", 0.3467, 0.354, 0.8524], ["H", 0.9269, 0.287, 0.8833]]}, "structure_after_r2scan": {"lattice_angstrom": [[11.0, 0.0, 0.0], [-5.5, 9.526, 0.0], [0.0, 0.0, 26.489]], "sites_fractional": [["Mo", 0.0974, 0.6534, 0.0637], ["S", 0.7642, 0.32, 0.0053], ["S", 0.7647, 0.3211, 0.123], ["Mo", 0.2636, 0.9864, 0.0638], ["S", 0.9307, 0.6536, 0.0049], ["S", 0.9314, 0.6542, 0.1229], ["Mo", 0.097, 0.1532, 0.0638], ["S", 0.7637, 0.8206, 0.0053], ["S", 0.7641, 0.8198, 0.123], ["Mo", 0.2643, 0.4871, 0.0638], ["S", 0.93, 0.1531, 0.0057], ["S", 0.9309, 0.1535, 0.1234], ["Mo", 0.4307, 0.82, 0.0639], ["S", 0.0973, 0.4863, 0.0049], ["S", 0.0981, 0.4874, 0.1229], ["Mo", 0.4311, 0.3206, 0.0639], ["S", 0.0974, 0.987, 0.0047], ["S", 0.0966, 0.9868, 0.1225], ["Mo", 0.5971, 0.6531, 0.064], ["S", 0.2642, 0.3202, 0.0049], ["S", 0.264, 0.3201, 0.1226], ["Mo", 0.7635, 0.987, 0.0646], ["S", 0.4309, 0.6536, 0.0049], ["S", 0.4308, 0.6535, 0.123], ["Mo", 0.5975, 0.1534, 0.0644], ["S", 0.2642, 0.8201, 0.0047], ["S", 0.2639, 0.8192, 0.1224], ["Mo", 0.7642, 0.4874, 0.064], ["S", 0.4312, 0.1536, 0.0052], ["S", 0.4307, 0.1537, 0.1227], ["Mo", 0.9311, 0.8205, 0.0637], ["S", 0.5975, 0.4869, 0.0049], ["S", 0.5975, 0.4871, 0.1231], ["Mo", 0.9311, 0.3203, 0.0642], ["S", 0.597, 0.9873, 0.0055], ["S", 0.5964, 0.9862, 0.1234], ["Al", 0.6209, 0.4629, 0.3199], ["O", 0.1738, 0.9257, 0.5848], ["Al", 0.2532, 0.135, 0.7912], ["O", 0.6489, 0.4441, 0.3935], ["O", 0.6063, 0.0468, 0.3215], ["Al", 0.4856, 0.1641, 0.5211], ["O", 0.9652, 0.5374, 0.5261], ["O", 0.2495, 0.6988, 0.7801], ["Al", 0.5126, 0.3333, 0.793], ["Al", 0.2077, 0.8607, 0.3615], ["Al", 0.7085, 0.8194, 0.2975], ["Al", 0.0153, 0.1219, 0.3139], ["Al", 0.8063, 0.8537, 0.6846], ["O", 0.5267, 0.2729, 0.6632], ["O", 0.2206, 0.1109, 0.5002], ["O", 0.3747, 0.4208, 0.2467], ["O", 0.0257, 0.3057, 0.7863], ["Si", 0.3507, 0.6699, 0.7444], ["Al", 0.3699, 0.2719, 0.6804], ["O", 0.3436, 0.4828, 0.5187], ["Al", 0.2888, 0.5284, 0.4622], ["O", 0.619, 0.5166, 0.7741], ["O", 0.0556, 0.3047, 0.6793], ["O", 0.8579, 0.7261, 0.379], ["O", 0.854, 0.1565, 0.6017], ["Al", 0.0072, 0.7948, 0.6077], ["O", 0.4928, 0.2839, 0.3025], ["O", 0.6127, 0.4924, 0.5896], ["O", 0.5638, 0.786, 0.3441], ["O", 0.8103, 0.6096, 0.4733], ["O", 0.6546, 0.7495, 0.8457], ["O", 0.0036, 0.0997, 0.3844], ["O", 0.4109, 0.9544, 0.6288], ["O", 0.9098, 0.4162, 0.6094], ["O", 0.971, 0.8709, 0.6594], ["Al", 0.8169, 0.276, 0.5689], ["O", 0.2344, 0.9553, 0.2151], ["O", 0.2167, 0.3357, 0.4476], ["Si", 0.9488, 0.6673, 0.5058], ["O", 0.8896, 0.1643, 0.291], ["Al", 0.7264, 0.6122, 0.4207], ["Al", 0.2005, 0.1016, 0.5779], ["Al", 0.1053, 0.2777, 0.3943], ["Si", 0.6336, 0.3081, 0.4262], ["O", 0.7811, 0.341, 0.4507], ["O", 0.109, 0.0188, 0.752], ["Al", 0.5372, 0.921, 0.3718], ["O", 0.4046, 0.1314, 0.8134], ["O", 0.8161, 0.0095, 0.6896], ["O", 0.9401, 0.9147, 0.4595], ["O", 0.744, 0.9901, 0.9019], ["O", 0.0243, 0.657, 0.631], ["O", 0.7986, 0.518, 0.3089], ["Al", 0.1351, 0.974, 0.6912], ["Al", 0.9073, 0.4894, 0.6691], ["O", 0.1723, 0.3116, 0.3334], ["Al", 0.5428, 0.5766, 0.623], ["O", 0.2423, 0.7134, 0.5615], ["O", 0.1709, 0.1231, 0.2867], ["O", 0.681, 0.1699, 0.2388], ["Al", 0.1964, 0.9794, 0.2752], ["O", 0.8027, 0.2785, 0.6894], ["O", 0.0076, 0.3652, 0.4013], ["Al", 0.2224, 0.4322, 0.6533], ["O", 0.498, 0.06, 0.7218], ["Al", 0.3129, 0.8901, 0.5742], ["O", 0.6974, 0.8271, 0.5193], ["O", 0.0763, 0.8236, 0.3073], ["O", 0.5609, 0.1738, 0.3894], ["O", 0.02, 0.542, 0.7236], ["O", 0.4589, 0.4177, 0.8422], ["Al", 0.8668, 0.871, 0.5214], ["O", 0.0218, 0.77, 0.7917], ["Al", 0.9394, 0.6645, 0.3327], ["O", 0.1337, 0.5413, 0.4634], ["O", 0.6856, 0.9248, 0.2544], ["Al", 0.9528, 0.3907, 0.4673], ["Al", 0.5485, 0.5976, 0.8149], ["Al", 0.3215, 0.3173, 0.3013], ["O", 0.46, 0.4686, 0.3408], ["Si", 0.7274, 0.0788, 0.2745], ["O", 0.9055, 0.7436, 0.5524], ["Al", 0.1317, 0.5483, 0.3949], ["Al", 0.5903, 0.7812, 0.4697], ["Al", 0.8742, 0.1747, 0.6686], ["O", 0.6178, 0.0048, 0.8124], ["O", 0.5199, 0.2741, 0.4712], ["O", 0.6429, 0.2411, 0.5618], ["O", 0.932, 0.2714, 0.5185], ["Al", 0.9849, 0.1707, 0.56], ["O", 0.1704, 0.2503, 0.5658], ["Al", 0.4723, 0.613, 0.3699], ["O", 0.3967, 0.2037, 0.5691], ["O", 0.5876, 0.6544, 0.4261], ["Al", 0.2647, 0.2953, 0.5066], ["O", 0.6505, 0.6408, 0.281], ["O", 0.4182, 0.7947, 0.7025], ["Al", 0.7093, 0.9252, 0.8363], ["O", 0.4069, 0.7167, 0.4873], ["O", 0.4757, 0.6748, 0.6003], ["Al", 0.7189, 0.6057, 0.7225], ["O", 0.3671, 0.2701, 0.7462], ["O", 0.8805, 0.9221, 0.322], ["Al", 0.0698, 0.4098, 0.7358], ["O", 0.2472, 0.5246, 0.712], ["O", 0.8193, 0.7827, 0.7433], ["O", 0.457, 0.6389, 0.7727], ["O", 0.6703, 0.6781, 0.6699], ["O", 0.0875, 0.6628, 0.3674], ["Al", 0.9536, 0.918, 0.386], ["Al", 0.0215, 0.1829, 0.8278], ["Al", 0.1202, 0.9573, 0.4641], ["O", 0.357, 0.8676, 0.3983], ["O", 0.4092, 0.977, 0.5146], ["Al", 0.0707, 0.5654, 0.5837], ["O", 0.2244, 0.1235, 0.6524], ["Al", 0.5372, 0.0923, 0.7892], ["Al", 0.5028, 0.1412, 0.3267], ["O", 0.8958, 0.9941, 0.8161], ["O", 0.1352, 0.9453, 0.3984], ["O", 0.3103, 0.58, 0.3951], ["O", 0.7587, 0.4852, 0.6952], ["O", 0.1827, 0.4931, 0.5987], ["Al", 0.113, 0.7147, 0.7553], ["O", 0.5852, 0.9219, 0.4366], ["Si", 0.3926, 0.9229, 0.6882], ["Al", 0.6548, 0.2843, 0.7082], ["Al", 0.3388, 0.6161, 0.5604], ["O", 0.6365, 0.281, 0.7742], ["O", 0.1817, 0.1907, 0.8357], ["O", 0.3788, 0.4216, 0.6523], ["O", 0.9553, 0.2107, 0.8853], ["O", 0.9789, 0.0084, 0.5613], ["Al", 0.4107, 0.8722, 0.4625], ["O", 0.098, 0.7952, 0.4856], ["Al", 0.5622, 0.3227, 0.5988], ["Al", 0.9541, 0.8834, 0.7863], ["O", 0.332, 0.9966, 0.3191], ["O", 0.2217, 0.8723, 0.7054], ["H", 0.7531, 0.2595, 0.2265], ["H", 0.5634, 0.5963, 0.261], ["H", 0.3142, 0.0293, 0.1981], ["H", 0.3341, 0.3858, 0.2142], ["H", 0.8365, 0.0921, 0.901], ["H", 0.7568, 0.9292, 0.925], ["H", 0.3631, 0.3603, 0.8548], ["H", 0.9511, 0.2956, 0.8876]]}, "definitions": "The barrier for holes is the channel's valence edge less the insulator's, and that for electrons is the insulator's conduction edge less the channel's. By our own rule, the glass's valence edge passes over one filled level for every 20 anions, which in oxides usually puts it 0.2 to 0.7 eV under the highest, and with nitrogen can put it further. Its conduction edge passes over up to as many empty levels that are spread over fewer than ten atoms.", "run_times": ["r²SCAN and HSE06 on the channel in our DFT code, 2 runs (3 to 12 atoms): 8 to 30 s each on 16 vCPUs (AMD EPYC, Intel Xeon).", "melt, quench and vibrations of the glass with PET-MAD, 6 runs (125 atoms): 2,697 to 4,099 s each on 4 vCPUs (AMD EPYC).", "r²SCAN relaxation of the glass in our DFT code, 6 runs (125 atoms): 99 to 333 s each on 16 vCPUs (AMD EPYC, Intel Xeon).", "levels of the glass in our DFT code, once with HSE06 and twice with dielectric-dependent PBE0, 6 runs (125 atoms): 133 to 356 s each on 16 vCPUs (AMD EPYC, Intel Xeon).", "melt and quench of the film with PET-MAD, 16 runs (147 atoms): 881 to 2,013 s each on 4 vCPUs (Intel Xeon).", "relaxation of the sheet on the film with PET-MAD and D3, 16 runs (183 atoms): 422 to 798 s each on 4 vCPUs (AMD EPYC).", "r²SCAN+rVV10 relaxation of the stack in our DFT code, 16 runs (183 atoms): 65 to 716 s each on 16 vCPUs (AMD EPYC, Intel Xeon)."]}